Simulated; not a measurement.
{"formula": "Ba6PtS5", "space_group": "C2/m", "property": "lattice thermal conductivity", "of": {"temperature_K": 600}, "method": {"name": "the phonons' Boltzmann equation with three-phonon, four-phonon and isotope scattering, and wave-like tunnelling between branches, on forces from r²SCAN+rVV10", "program": "The DFT code, phono3py 4.13 and FourPhonon 1.3, with our own scripts for the force constants", "known_error": "In our test of r²SCAN near 300 K on 7 crystals with such strongly damped phonons, it was typically a factor of 1.4 from the measured value, and mostly too low."}, "notes": ["The crystal is taken as perfectly ordered, and any mixing of its elements on one kind of site, as in a solid solution, would usually lower the conductivity, and greatly if their masses differ widely.", "The conductivity is a mean over directions, for the perfect lattice as it is at 0 K, whether or not that survives to this temperature.", "The force constants were fitted to the forces in 118 randomly displaced supercells, with Born charges found by perturbation theory with r²SCAN.", "The strongest bonds set the cubic forces' share, which says little of a loosely held atom.", "The carriers' medians are weighted by the heat that each mode carries, and that of the free path needn't be the product of the other two. These medians follow whichever modes still carry the heat, so more scattering can raise them.", "Branches are counted from the lowest at each wavevector.", "The phonons' mesh has 810 wavevectors, and a listed mode's share of the heat is that of all its equivalent wavevectors together. The modes nearest Γ also stand for the longer waves that the mesh misses, so their shares, and those of the lowest frequencies, depend on the mesh.", "Tunnelling between branches is in the conductivity, and is left out of the shares of the heat and of the medians.", "This cell is nearly made up of copies of a smaller one, whose branches it folds together, so tunnelling's share isn't settled. In our test, on structures that a learned potential relaxed and with its forces, practically pure MgO, Si and AlN in cells of 16 to 64 atoms got 11 to 25% less conductivity than in their own cells, and up to 22% of it counted as tunnelling, against under 1%.", "An element's sites are numbered in the order in which the structure lists them.", "Wavevectors q are in the reciprocal axes of the conventional cell. After ≡ comes the shortest equivalent one.", "The values leave out spin–orbit coupling.", "The remaining notes are on the crystal's structure and ground state.", "The gap in r²SCAN+rVV10 is typically 20 to 30% too narrow, by our tests.", "With spin–orbit coupling a gap in r²SCAN+rVV10 is usually too narrow, so it needn't be nearer the real one than the gap without."], "caution": "Some of these results are doubtful; see the notes after them.", "structure": {"cell": {"a": 7.816, "b": 13.538, "c": 7.816, "beta": 109.48}, "sites": [["Ba", "4i", 0.2498, 0, 0.7499], ["Ba", "8j", 0.2502, 0.3334, 0.7505], ["Pt", "2a", 0, 0, 0], ["S", "2d", 0, 0.5, 0.5], ["S", "4g", 0, 0.3336, 0], ["S", "4h", 0, 0.1673, 0.5]], "relaxed_in": "r²SCAN+rVV10", "starting_structure": "a calculated one from the Alexandria database"}, "values": {"conductivity_W_per_m_K": 1.7, "conductivity_by_axis_W_per_m_K": {"a": 1.7, "b": 1.6, "c": 1.8}, "principal_conductivities_W_per_m_K": [1.6, 1.6, 1.8], "isotopically_pure_conductivity_W_per_m_K": 1.7, "conductivity_in_100_nm_grains_W_per_m_K": 1.2, "conductivity_by_axis_within_one_100_nm_grain_W_per_m_K": {"a": 1.2, "b": 1.1, "c": 1.2}, "frequency_below_which_heat_is_carried_in_100_nm_grains_cm-1": {"50%": 40, "90%": 104}, "percent_of_heat_by_the_lowest_three_branches_in_100_nm_grains": 67, "lattice_thermal_diffusivity_mm2_per_s": 1.4, "isochoric_heat_capacity_MJ_per_m3_K": 1.26, "heat_carriers": {"median_free_path_nm": 36, "median_speed_km_per_s": 1.8, "median_lifetime_ps": 17, "percent_of_heat_capacity_that_carries_half_the_heat": 0.75}, "frequency_below_which_heat_is_carried_cm-1": {"50%": 30, "90%": 91}, "percent_of_heat_by_frequency_cm-1": {"0 to 20": 32, "20 to 40": 33, "40 to 60": 16, "60 to 80": 7, "80 to 100": 5, "100 to 120": 5, "over 120": 3}, "percent_of_heat_by_branch": {"1": 40, "2": 20, "3": 18, "4": 3, "5": 1, "6": 2, "7 to 36": 16}, "modes_that_carry_the_most_heat": [{"branch": 3, "at": "q = (0, 0, 1/9)", "equivalent_wavevectors": 2, "frequency_cm-1": 19, "speed_km_per_s": 3.6, "lifetime_ps": 74, "percent_of_heat": 3.0}, {"branch": 3, "at": "q = (1/9, 0, 0)", "equivalent_wavevectors": 2, "frequency_cm-1": 18, "speed_km_per_s": 3.6, "lifetime_ps": 70, "percent_of_heat": 2.8}, {"branch": 1, "at": "q = (1/9, 1/5, 0)", "equivalent_wavevectors": 4, "frequency_cm-1": 13, "speed_km_per_s": 1.9, "lifetime_ps": 140, "percent_of_heat": 2.7}, {"branch": 1, "at": "q = (0, 1/5, 1/9)", "equivalent_wavevectors": 4, "frequency_cm-1": 13, "speed_km_per_s": 1.9, "lifetime_ps": 140, "percent_of_heat": 2.7}, {"branch": 2, "at": "q = (1/9, 0, −1/9)", "equivalent_wavevectors": 2, "frequency_cm-1": 11, "speed_km_per_s": 1.8, "lifetime_ps": 220, "percent_of_heat": 2.4}, {"branch": 1, "at": "q = (0, 1/5, 0)", "equivalent_wavevectors": 2, "frequency_cm-1": 9, "speed_km_per_s": 1.8, "lifetime_ps": 200, "percent_of_heat": 2.2}, {"branch": 1, "at": "q = (1/9, 0, −1/9)", "equivalent_wavevectors": 2, "frequency_cm-1": 11, "speed_km_per_s": 1.8, "lifetime_ps": 210, "percent_of_heat": 2.1}, {"branch": 1, "at": "q = (1/9, 1/5, 1/9)", "equivalent_wavevectors": 4, "frequency_cm-1": 18, "speed_km_per_s": 1.7, "lifetime_ps": 120, "percent_of_heat": 1.6}], "heat_capacity_weighted_anharmonic_linewidth_percent_of_frequency": 4.7, "that_linewidth_without_four_phonon_scattering_percent": 3.0, "cubic_forces_at_classical_thermal_displacements_percent_of_harmonic": 28, "four_phonon_percent_of_heat_carrying_phonons_scattering": 12, "tunnelling_percent_of_conductivity": null}, "ground_state": {"method": "r²SCAN+rVV10", "program": "dft", "energy_above_hull_meV_per_atom": 32, "magnetic_order": "none"}, "notes_on_the_results": {"notes": ["The direction of the lowest principal value lies along b.", "The conductivity would be 13% higher without four-phonon scattering, and 1% higher in the relaxation-time approximation.", "Our own correction for the longest sound waves, which phono3py's mesh samples poorly, gives 11% of the conductivity.", "The grains' walls are taken to scatter every phonon. The conductivity in grains includes 0.19 W/(m K) of tunnelling, which was calculated again with the walls' scattering added to the modes' widths. The values by axis within one grain include tunnelling.", "Tunnelling isn't calculated again for the mean values without four-phonon scattering and with one isotope of each element, but is held at 0.19 W/(m K).", "By the fitted force constants, the lowest optical mode at Γ is 61 cm⁻¹, with 67% of its kinetic energy on Pt and 30% on Ba (21% on Ba1); and the lowest mode of the waves that double the cell, at the zone-boundary point q = (1, 0, 0) ≡ (0, 1, 0), is 41 cm⁻¹, with 48% of its kinetic energy on Ba (35% on Ba1 and 14% on Ba2) and 46% on Pt. A mode can be low because its atoms are heavy, so these shares needn't show which atom is held most loosely.", "At 600 K its phonons are strongly damped. Heat then also shifts their frequencies, which is left out, and can change the value by a third or more.", "A separate calculation of its harmonic spectrum, by frozen waves, found no imaginary mode at its own wavevectors."]}, "run_times": {"this_property": ["Drawing of randomly displaced supercells: 1 s on 4 vCPUs (AMD EPYC).", "r²SCAN+rVV10 single point, 122 runs: from 6 s (36 atoms, 6 k-points) to 31 s (60 atoms, 12 k-points) on 16 vCPUs (AMD EPYC), summing to 30 min.", "r²SCAN DFPT permittivity and Born charges with their ground state (12 atoms, 36 k-points, further k-points of its own for the field's response): 42 s on 16 vCPUs (AMD EPYC).", "phono3py and FourPhonon, phonon Boltzmann transport with three-phonon scattering and randomly sampled four-phonon processes, after a fit of force constants to given forces (12 atoms, 810 three-phonon q-points): 5.3 min on 16 vCPUs (AMD EPYC).", "Together these used 9.6 vCPU-hours."]}}